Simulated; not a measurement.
{"formula": "RuAl3", "space_group": "Cmcm", "property": "relaxed structure and formation energy", "method": {"name": "r²SCAN", "program": "dft", "known_error": "On alloys and other crystals with few anions or none in our tests, it missed measured formation enthalpies by 0.05 eV per atom and volumes by 1.5% on average. Its competing phases and elements may have used any of our builds. Put on one zero, their energies agreed within 0.13 meV per atom in nine of ten, but about one magnetic run in fifty ended in another state."}, "notes": ["A learned potential took the relaxation's first steps, and DFT finished it. No distortion of lower symmetry was looked for, except any that an order of spins or orbitals brings, so the crystal may be unstable against one.", "The hull is built from a list of measured and predicted phases of these elements, in the same method. Most of those were relaxed by a learned potential and then loosely by DFT, which in a few left the potential's cell as it was.", "In our tests the cohesive energies of 22 transition metals missed by 0.4 eV per atom on average, and a compound carries its elements' errors in proportion.", "The states at the Fermi level are averaged over about 0.1 eV.", "A label such as Al1 counts that element's sites, in the structure's order.", "The formation energy is relative to hcp Ru and fcc Al."], "values": {"formation_energy_eV_per_atom": -0.52, "energy_above_hull_meV_per_atom": 80, "cohesive_energy_eV_per_atom": 4.79, "band_gap_eV": 0.0, "states_at_fermi_level_per_eV_per_atom": 0.36, "unenhanced_sommerfeld_coefficient_mJ_per_K2_per_mol_of_atoms": 0.85, "density_g_per_cm3": 5.05, "volume_Å3_per_atom": 14.97, "magnetic_order": "none", "dimensions_of_bonding": 3, "is_polar": false, "nearest_neighbours_Å": {"Ru–Al": 2.53}, "neighbours": {"Ru": "9 Al (4 at 2.53, 2 at 2.57 and 3 at 2.64 Å) and 2 Ru at 3.06 Å", "Al1": "3 Ru (2 at 2.57 and 1 at 2.64 Å) and 10 Al (4 at 2.87, 4 at 2.99 and 2 at 3.06 Å)", "Al2": "3 Ru (2 at 2.53 and 1 at 2.64 Å) and 9 Al at 2.66 to 3.06 Å"}, "lowest_mixture_of_other_formulas": [{"formula": "Ru4Al13", "space_group": "C2/m", "share_of_atoms": 0.85, "formation_energy_eV_per_atom": -0.57}, {"formula": "RuAl2", "space_group": "Fddd", "share_of_atoms": 0.15, "formation_energy_eV_per_atom": -0.769, "structure_is_from": "the Materials Project"}], "energy_above_that_mixture_meV_per_atom": 80}, "structure": {"cell": {"a": 3.06, "b": 9.415, "c": 8.31}, "sites": [["Ru", "4c", 0, 0.2421, 0.25], ["Al", "4c", 0, 0.9616, 0.25], ["Al", "8f", 0, 0.361, 0.5375]], "relaxed_in": "r²SCAN", "before_relaxation": {"source": "a calculated one from the Alexandria database", "space_group": "Cmcm", "cell": {"a": 3.1, "b": 9.437, "c": 8.367}, "sites": [["Ru", "4c", 0, 0.2415, 0.25], ["Al", "4c", 0, 0.9612, 0.25], ["Al", "8f", 0, 0.3608, 0.5373]]}}, "notes_on_the_results": {"notes": ["Learned potentials relaxed some other structures of this formula and put them higher, and DFT didn't calculate them, so one may still be lower. The nearest are in space groups P4_2/mnm, I4/mmm and P6_3/mmc, and are estimated to lie about 25, 60 and 110 meV per atom higher.", "The relaxed crystal is itself among the listed phases, one from Alexandria.", "No lower state came from starting with parallel or opposed spins."]}, "run_times": {"relaxation_and_ground_state": ["The learned potential PET-MAD, first guess at the structure, which DFT may not use (8 atoms): 13 s on 4 vCPUs (AMD EPYC).", "r²SCAN single point, 6 runs (8 atoms): from 5 s (80 k-points, spin-polarised) to 13 s (800 k-points) on 4 vCPUs (AMD EPYC), summing to 49 s.", "r²SCAN single point, 4 runs (16 atoms, 144 k-points, spin-polarised, light settings): 7 to 14 s each on 16 vCPUs, summing to 40 s.", "r²SCAN relaxation (8 atoms, 288 k-points, 5 steps): 9 s on 16 vCPUs (AMD EPYC).", "r²SCAN single point with band energies (8 atoms, 432 k-points, bands at 318 k-points): 7 s on 16 vCPUs (AMD EPYC).", "Together these used 19 vCPU-minutes."]}}